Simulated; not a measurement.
{"formula": "LiReO2F4", "space_group": "P-42_1m", "property": "shifts of the vibrations at Γ with pressure", "method": {"name": "harmonic modes at Γ, from force constants by displacements in r²SCAN+rVV10, in cells with 2% less and more volume, with the shape and atoms relaxed", "program": "The DFT code, with our own scripts for the modes and their slopes", "known_error": "In our tests on 14 insulators without moments, half of 62 measured slopes, all under 10 cm⁻¹ per GPa, were met within 0.4, and nine in ten within 1.1."}, "notes": ["A Grüneisen parameter is −d ln ν/d ln V, and a slope is that times the frequency over the bulk modulus, both at zero pressure and 0 K.", "A line whose frequency is imaginary or zero is given no shift.", "In our tests, two codes' Grüneisen parameters differed by up to 0.15 for lines above 170 cm⁻¹, and mostly by up to 0.4 for those from 90 to 150, and none under 90 was compared. For a line near 90 cm⁻¹ that pressure softens fast, they were −5.9 and −4.4.", "Polar modes are taken at their transverse frequencies.", "A negative frequency is an imaginary one.", "The values leave out spin–orbit coupling.", "The remaining notes are on the crystal's structure and ground state.", "The gap of a halide in r²SCAN+rVV10 is typically 25 to 35% too narrow, by our tests.", "With spin–orbit coupling a gap in r²SCAN+rVV10 is usually too narrow, so it needn't be nearer the real one than the gap without."], "caution": "Some of these results are doubtful; see the notes after them.", "values": {"highest_mode_slope_cm-1_per_GPa": 3.2, "highest_mode_gruneisen_parameter": 0.1, "least_gruneisen_parameter_of_modes_from_50_cm-1": -0.01, "modes": [{"frequency_cm-1": -28, "symmetry": "B1", "allowed_in": "Raman", "gruneisen_parameter": null, "slope_cm-1_per_GPa": null, "kinetic_energy_and_motion": "F 69%, O 31%"}, {"frequency_cm-1": 59, "symmetry": "E", "allowed_in": "Raman and infrared", "gruneisen_parameter": 2.5, "slope_cm-1_per_GPa": 4.5, "kinetic_energy_and_motion": "Re 70%, F 19%"}, {"frequency_cm-1": 82, "symmetry": "A2", "allowed_in": "neither Raman nor infrared", "gruneisen_parameter": 2.4, "slope_cm-1_per_GPa": 6.0, "kinetic_energy_and_motion": "F 74%, O 26%"}, {"frequency_cm-1": 91, "symmetry": "A1", "allowed_in": "Raman", "gruneisen_parameter": 2.5, "slope_cm-1_per_GPa": 6.9, "kinetic_energy_and_motion": "Re 70%, F 18%"}, {"frequency_cm-1": 129, "symmetry": "E", "allowed_in": "Raman and infrared", "gruneisen_parameter": 1.9, "slope_cm-1_per_GPa": 7.4, "kinetic_energy_and_motion": "F 58%, O 38%"}, {"frequency_cm-1": 157, "symmetry": "E", "allowed_in": "Raman and infrared", "gruneisen_parameter": 1.7, "slope_cm-1_per_GPa": 8.0, "kinetic_energy_and_motion": "F 58%, O 37%"}, {"frequency_cm-1": 177, "symmetry": "B1", "allowed_in": "Raman", "gruneisen_parameter": -0.01, "slope_cm-1_per_GPa": -0.1, "kinetic_energy_and_motion": "F 61%, O 39%"}, {"frequency_cm-1": 216, "symmetry": "E", "allowed_in": "Raman and infrared", "gruneisen_parameter": 3.31, "slope_cm-1_per_GPa": 21.7, "kinetic_energy_and_motion": "Li 44%, F 38%"}, {"frequency_cm-1": 222, "symmetry": "A2", "allowed_in": "neither Raman nor infrared", "gruneisen_parameter": 0.94, "slope_cm-1_per_GPa": 6.3, "kinetic_energy_and_motion": "F 60%, O 40%"}, {"frequency_cm-1": 239, "symmetry": "E", "allowed_in": "Raman and infrared", "gruneisen_parameter": 0.97, "slope_cm-1_per_GPa": 7.0, "kinetic_energy_and_motion": "F 52%, Li 28%, O 19%"}, {"frequency_cm-1": 252, "symmetry": "E", "allowed_in": "Raman and infrared", "gruneisen_parameter": 0.13, "slope_cm-1_per_GPa": 1.0, "kinetic_energy_and_motion": "F 44%, O 34%, Re 21%"}, {"frequency_cm-1": 252, "symmetry": "A1", "allowed_in": "Raman", "gruneisen_parameter": 0.47, "slope_cm-1_per_GPa": 3.6, "kinetic_energy_and_motion": "F 85%"}, {"frequency_cm-1": 270, "symmetry": "E", "allowed_in": "Raman and infrared", "gruneisen_parameter": 1.73, "slope_cm-1_per_GPa": 14.2, "kinetic_energy_and_motion": "F 43%, Li 41%"}, {"frequency_cm-1": 272, "symmetry": "B2", "allowed_in": "Raman and infrared", "gruneisen_parameter": 0.42, "slope_cm-1_per_GPa": 3.5, "kinetic_energy_and_motion": "F 88%"}, {"frequency_cm-1": 328, "symmetry": "E", "allowed_in": "Raman and infrared", "gruneisen_parameter": 0.17, "slope_cm-1_per_GPa": 1.7, "kinetic_energy_and_motion": "F 66%, O 26%"}, {"frequency_cm-1": 340, "symmetry": "B2", "allowed_in": "Raman and infrared", "gruneisen_parameter": 0.54, "slope_cm-1_per_GPa": 5.6, "kinetic_energy_and_motion": "F 74%"}, {"frequency_cm-1": 340, "symmetry": "B1", "allowed_in": "Raman", "gruneisen_parameter": 0.24, "slope_cm-1_per_GPa": 2.5, "kinetic_energy_and_motion": "F 70%, O 30%"}, {"frequency_cm-1": 348, "symmetry": "A1", "allowed_in": "Raman", "gruneisen_parameter": 0.56, "slope_cm-1_per_GPa": 5.9, "kinetic_energy_and_motion": "F 84%"}, {"frequency_cm-1": 351, "symmetry": "A2", "allowed_in": "neither Raman nor infrared", "gruneisen_parameter": 0.44, "slope_cm-1_per_GPa": 4.7, "kinetic_energy_and_motion": "F 66%, O 34%"}, {"frequency_cm-1": 357, "symmetry": "E", "allowed_in": "Raman and infrared", "gruneisen_parameter": 1.11, "slope_cm-1_per_GPa": 12.0, "kinetic_energy_and_motion": "Li 58%, F 24%"}, {"frequency_cm-1": 394, "symmetry": "A1", "allowed_in": "Raman", "gruneisen_parameter": 1.22, "slope_cm-1_per_GPa": 14.6, "kinetic_energy_and_motion": "Li 77%, F 17%"}, {"frequency_cm-1": 397, "symmetry": "B2", "allowed_in": "Raman and infrared", "gruneisen_parameter": 0.25, "slope_cm-1_per_GPa": 3.0, "kinetic_energy_and_motion": "O 78%, Li 16%"}, {"frequency_cm-1": 412, "symmetry": "A1", "allowed_in": "Raman", "gruneisen_parameter": 0.2, "slope_cm-1_per_GPa": 2.5, "kinetic_energy_and_motion": "O 79%"}, {"frequency_cm-1": 452, "symmetry": "E", "allowed_in": "Raman and infrared", "gruneisen_parameter": 0.25, "slope_cm-1_per_GPa": 3.4, "kinetic_energy_and_motion": "F 88%"}, {"frequency_cm-1": 455, "symmetry": "B2", "allowed_in": "Raman and infrared", "gruneisen_parameter": 0.83, "slope_cm-1_per_GPa": 11.5, "kinetic_energy_and_motion": "Li 48%, F 38%"}, {"frequency_cm-1": 483, "symmetry": "B2", "allowed_in": "Raman and infrared", "gruneisen_parameter": 0.3, "slope_cm-1_per_GPa": 4.3, "kinetic_energy_and_motion": "F 75%, Li 21%"}, {"frequency_cm-1": 518, "symmetry": "A1", "allowed_in": "Raman", "gruneisen_parameter": 0.34, "slope_cm-1_per_GPa": 5.4, "kinetic_energy_and_motion": "F 88%"}, {"frequency_cm-1": 625, "symmetry": "E", "allowed_in": "Raman and infrared", "gruneisen_parameter": 0.26, "slope_cm-1_per_GPa": 5.0, "kinetic_energy_and_motion": "F 86%"}, {"frequency_cm-1": 652, "symmetry": "B2", "allowed_in": "Raman and infrared", "gruneisen_parameter": 0.3, "slope_cm-1_per_GPa": 6.0, "kinetic_energy_and_motion": "F 96%"}, {"frequency_cm-1": 670, "symmetry": "A1", "allowed_in": "Raman", "gruneisen_parameter": 0.32, "slope_cm-1_per_GPa": 6.5, "kinetic_energy_and_motion": "F 94%"}, {"frequency_cm-1": 1016, "symmetry": "E", "allowed_in": "Raman and infrared", "gruneisen_parameter": 0.1, "slope_cm-1_per_GPa": 3.1, "kinetic_energy_and_motion": "O 90%; stretches Re–O"}, {"frequency_cm-1": 1049, "symmetry": "B2", "allowed_in": "Raman and infrared", "gruneisen_parameter": 0.09, "slope_cm-1_per_GPa": 3.0, "kinetic_energy_and_motion": "O 94%; stretches Re–O"}, {"frequency_cm-1": 1064, "symmetry": "A1", "allowed_in": "Raman", "gruneisen_parameter": 0.1, "slope_cm-1_per_GPa": 3.2, "kinetic_energy_and_motion": "O 94%; stretches Re–O"}], "bulk_modulus_GPa": 33, "percent_change_of_axes_for_1_percent_of_volume": {"a": 0.29, "c": 0.41}}, "structure": {"cell": {"a": 4.644, "c": 8.763}, "sites": [["Li", "2c", 0, 0.5, 0.0801], ["Re", "2c", 0, 0.5, 0.7219], ["O", "4e", 0.2, 0.7, 0.6023], ["F", "4e", 0.1885, 0.6885, 0.9047], ["F", "4e", 0.2195, 0.7195, 0.2402]], "relaxed_in": "r²SCAN+rVV10", "starting_structure": "a measured one from the Crystallography Open Database"}, "ground_state": {"method": "r²SCAN+rVV10", "program": "dft", "energy_above_hull_meV_per_atom": 0, "magnetic_order": "none"}, "notes_on_the_results": {"notes": ["The lowest frequency is too near zero to tell whether the crystal would distort, since for such a vibration a real one under 30 cm⁻¹ can't be told from an imaginary one.", "Its harmonic spectrum, by frozen waves, has a mode of 29i cm⁻¹ at Γ, so the crystal may distort at 0 K, and all of this is for the undistorted structure."]}, "run_times": {"this_property": ["r²SCAN+rVV10 relaxation in a fixed cell, 5 runs (16 atoms, 192 k-points): from 8 s (1 step) to 22 s (6 steps) on 16 vCPUs (AMD EPYC), summing to 80 s.", "r²SCAN+rVV10 finite-difference Γ-point phonons with their ground state, 3 runs (16 atoms, 75 k-points): 52 s to 1.7 min each on 16 vCPUs, summing to 3.7 min.", "Together these used 81 vCPU-minutes."]}}